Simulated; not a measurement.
{"formula": "La3ScSn2", "space_group": "Immm", "property": "Mössbauer parameters", "of": {"nucleus": "119Sn"}, "method": {"name": "r²SCAN", "program": "dft", "known_error": "In our tests its isomer shifts missed 27 measured ones by 0.12 mm/s on average, and its splittings were typically a quarter off, and too large for tin(II)."}, "notes": ["The parameters are for atoms at rest. Velocities are for the γ ray of 23.87 keV. The splitting has the sign of eQVzz, for the excited level's tabulated quadrupole moment Q of −132 mb (Stone, IAEA, INDC(NDS)-0833, 2021).", "The hyperfine field rests on the calculated magnetic order, leaves out its orbital and dipolar parts, and isn't given as a value. At Sb in Pd₂MnSb it was 15% too large (Phys. Rev. C 13, OSTI 7362589).", "The isomer shift is against CaSnO₃ or SnO₂, from the density at the nucleus by a straight line that is fitted to the measured shifts of 27 sites. How well it ranks similar crystals hasn't been tested.", "Spin–orbit coupling is left out, which can move the gradients at and beside Sn. In our tests it moved some heavy elements' by next to nothing, and Bi's in Bi₂Se₃ by over half.", "The gradients are those of the magnetic state, whose order, uneven filling of the orbitals or slight distortion can give a site a gradient or an asymmetry that the structure's symmetry forbids.", "The remaining notes are on the crystal's structure and ground state.", "r²SCAN can give a metal moments that are too large, or that the real one lacks, and can choose the wrong order."], "values": {"sites": {"Sn": {"isomer_shift_mm_per_s": 1.83, "quadrupole_splitting_mm_per_s": -0.51, "Vzz_1e21_V_per_m2": 6.15, "asymmetry": 0.07, "Vzz_axis": "along a", "contact_hyperfine_field_T": null}}}, "structure": {"cell": {"a": 4.565, "b": 4.9, "c": 17.31}, "sites": [["La", "2a", 0, 0, 0], ["La", "4j", 0.5, 0, 0.1773], ["Sc", "2c", 0.5, 0.5, 0], ["Sn", "4j", 0.5, 0, 0.3708]], "relaxed_in": "r²SCAN", "starting_structure": "a calculated one from the Alexandria database"}, "ground_state": {"method": "r²SCAN", "program": "dft", "energy_above_hull_meV_per_atom": 41, "magnetic_order": "ferromagnetic"}, "notes_on_the_results": {"notes": ["At Sn the calculation gives a contact hyperfine field of −7.1 T, counted as positive along the crystal's net spin moment.", "By Löwdin's projections, Sn's valence shell holds 1.40 s and 3.27 p electrons, of which the p orbital along the axis of Vzz holds 1.07 electrons, and the two across it 1.10 each on average. These counts move charge from anions to cations, so they compare only between sites with like neighbours, and to about 0.03 electron. In our tests an imbalance of under 0.2 electron followed the gradient poorly. In a few test crystals an s electron was worth about +3.6 mm/s of shift, and a p electron −0.4."]}, "run_times": {"this_property": ["r²SCAN single point with electric field gradients, 2 runs (6 atoms, spin-polarised): 52 s (1,125 k-points) and 86 s (2,304 k-points) on 16 vCPUs (AMD EPYC).", "r²SCAN single point (6 atoms, 576 k-points, spin-polarised): 36 s on 16 vCPUs (AMD EPYC).", "Together these used 46 vCPU-minutes."]}}